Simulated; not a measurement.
{"formula": "Ti2Ru3As2", "space_group": "R3m", "property": "surface energy and band edges", "of": {"face": "(0 1 -1 2)", "terminations": ["half a plane of Ru, with 2 Ti at 0.84 Å beneath it as cut", "half a plane of Ru, with As at 0.82 Å beneath it as cut"]}, "method": {"name": "r²SCAN on a slab, with HSE06 for the band edges that are marked so", "program": "dft", "known_error": "In our tests on ten faces, ionisation energies were on average 0.4 eV off in HSE06 and 0.8 in r²SCAN, and up to 1.1 and 1.7 too low (MgO), and seven faces' affinities 0.3 and 0.4 eV off on average, and up to 0.9 and 1.2; the surface energy is untested."}, "notes": ["The band edges given are the crystal's own.", "The surface stress is rough: in our test on one face of a metal, it went from 0.8 to 1.9 N/m with the mesh and the thickness.", "The cut leaves half of one plane on each side, and a face that ends in a whole plane can have very different values.", "The slab's two sides differ, so its energy and stress are their means, and any pair of numbers is in the order of the terminations.", "The slab is bare and stoichiometric. A learned potential (PET-OMat) chose its cut and starting positions, from which r²SCAN relaxed it, with its middle held. A reconstruction may have been missed."], "caution": "Some of these results are doubtful; see the notes after them.", "values": {"mean_surface_energy_J_per_m2": 2.09, "ionisation_energy_eV": [3.72, 4.56], "electron_affinity_eV": [3.14, 3.99], "ionisation_energy_hse06_eV": [3.79, 4.68], "electron_affinity_hse06_eV": [2.89, 3.79], "work_function_eV": [3.84, 4.69], "mean_tensile_surface_stress_averaged_over_directions_N_per_m": 1.0, "outer_atoms_move_out_from_slab_middle_A": [{"Ru": -0.3}, {"Ru": -0.34}]}, "structure": {"cell": {"a": 4.211, "c": 20.565}, "sites": [["Ti", "3a", 0, 0, 0], ["Ti", "3a", 0, 0, 0.4889], ["Ru", "3a", 0, 0, 0.1227], ["Ru", "3a", 0, 0, 0.6173], ["Ru", "3a", 0, 0, 0.8719], ["As", "3a", 0, 0, 0.2523], ["As", "3a", 0, 0, 0.7403]], "relaxed_in": "r²SCAN", "starting_structure": "a calculated one from the Open Quantum Materials Database", "slab": {"atoms": 84, "thickness_A": 20.6, "surface_cell": {"a": 7.27, "b": 8.42, "gamma": 90.0}}}, "ground_state": {"method": "r²SCAN", "program": "dft", "energy_above_hull_meV_per_atom": 29, "magnetic_order": "none"}, "notes_on_the_results": {"notes": ["The slab has no gap, because its faces have states of their own or charge passes between them. Moments or a larger reconstruction could open a gap and lower the energy.", "In the slab's middle the Fermi level lies 0.1 eV under the crystal's gap. In a thick crystal, charge would pass between the face and the inside and bend the bands, so the ionisation energy and the affinity may be too low by about as much.", "The band edges in HSE06 rest on its gap for the crystal, of 0.89 eV. In our tests on eight semiconductors of Ru or Ir, HSE06's gaps were 0.3 eV wider than measured on average, and r²SCAN's were the nearer in six.", "HSE06 was run on a mesh that is coarse for a slab with no gap, so its band edges are less sure.", "The cut breaks 16.3 Ti–As (2.86 to 2.96 Å), 13.1 Ru–As (2.52 to 2.71 Å) and 13.1 Ti–Ru (2.52 to 2.64 Å) bonds per nm², besides 9.8 Ru–Ru (2.92 to 2.97 Å) contacts, for the two new faces together.", "Another cut of this face gives 2.04 J/m², as the mean of its two sides.", "The remaining notes are on the crystal's structure and ground state.", "At its size, the gap in r²SCAN is typically 20 to 40% too narrow, by our tests, and can be under half the real one."]}, "run_times": {"this_property": ["The learned potential PET-OMat, first guess at the structure, which DFT may not use (7 atoms): 12 s on 4 vCPUs (AMD EPYC).", "The learned potential PET-OMat, screening and relaxations of candidate slabs, 3 runs (at most 128 atoms): from 54 s (1 face) to 3.6 min (14 faces) on 16 vCPUs (AMD EPYC), summing to 5.5 min.", "r²SCAN single point, 13 runs: from 8 s (14 atoms, 25 k-points, cell with vacuum) to 2.1 min (7 atoms, 1,976 k-points) on 4 vCPUs (AMD EPYC), summing to 10 min.", "r²SCAN single point, 22 runs: from 20 s (21 atoms, 169 k-points, cell with vacuum) to 5.7 min (84 atoms, 56 k-points, cell with vacuum) on 16 vCPUs, summing to 48 min.", "r²SCAN relaxation in a fixed cell (14 atoms, 36 k-points, cell with vacuum, 6 steps): 23 s on 4 vCPUs (AMD EPYC).", "r²SCAN relaxation in a fixed cell, 14 runs (cell with vacuum): from 16 s (14 atoms, 81 k-points, 4 steps) to 6.8 min (84 atoms, 25 k-points, 6 steps) on 16 vCPUs, summing to 29 min.", "HSE06 single point with band energies (7 atoms, 196 k-points, bands at 2 k-points): 53 s on 16 vCPUs (AMD EPYC).", "r²SCAN single point with band energies (7 atoms, 196 k-points, bands at 1 k-point): 8 s on 4 vCPUs (AMD EPYC).", "HSE06 single point, 5 runs (cell with vacuum): from 26 s (14 atoms, 25 k-points) to 7.0 min (56 atoms, 9 k-points) on 16 vCPUs, summing to 18 min.", "Together these used 28 vCPU-hours.", "These runs were for 5 cuts of its faces together."]}}